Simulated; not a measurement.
{"formula": "Bi2AlSe4Br", "space_group": "C2/m", "property": "spin–orbit splittings at the band edges", "method": {"name": "r²SCAN with spin–orbit coupling", "program": "dft", "known_error": "In our tests on 11 semiconductors with no atom heavier than tellurium, r²SCAN's split-off energies were typically 5% under the measured ones (in Carrier and Wei, arXiv:cond-mat/0403409), while its gaps are usually too narrow, and its spin splittings have had only one test against measurement (Sakano et al., arXiv:1205.3005)."}, "notes": ["The bands, and so the gap, were made self-consistent with spin–orbit coupling, with no atom moved.", "The crystal has an inversion, which with time reversal keeps every level twofold, so no band's spins are split.", "Coordinates of k are in the reciprocal axes of the conventional cell.", "The remaining notes are on the crystal's structure and ground state.", "Without spin–orbit coupling, the gap in r²SCAN+rVV10 of a compound of Pb, Bi or Po can be far wider than the real one, as it is in PbTe and Bi₂Te₃.", "With spin–orbit coupling a gap in r²SCAN+rVV10 is usually too narrow, so it needn't be nearer the real one than the gap without."], "values": {"r²SCAN_gap_without_the_coupling_eV": 1.62, "r²SCAN_gap_with_the_coupling_eV": 1.31, "valence_top_at": "Γ", "conduction_bottom_at": "near k = (0.33, 0, −0.46)", "valence_spin_splitting_meV": 0, "valence_spin_splitting_coefficient_α_eV_Å": 0, "conduction_spin_splitting_meV": 0, "conduction_spin_splitting_coefficient_α_eV_Å": 0}, "structure": {"cell": {"a": 12.704, "b": 3.918, "c": 9.482, "beta": 117.97}, "sites": [["Bi", "4i", 0.2062, 0, 0.7476], ["Al", "2a", 0, 0, 0], ["Se", "4i", 0.1553, 0, 0.2926], ["Se", "4i", 0.3895, 0, 0.06], ["Br", "2d", 0, 0.5, 0.5]], "relaxed_in": "r²SCAN+rVV10", "starting_structure": "a calculated one, made by putting other elements into a structure from the Materials Project or the Crystallography Open Database and relaxing it with the learned potential PET-OMat"}, "ground_state": {"method": "r²SCAN+rVV10", "program": "dft", "energy_above_hull_meV_per_atom": 20, "magnetic_order": "none"}, "notes_on_the_results": {"notes": ["Without the coupling, neither edge is a threefold level that lies clear of the other bands, so no split-off energy is given."]}, "run_times": {"this_property": ["r²SCAN single point, 2 runs (8 atoms): 7 s (48 k-points) and 15 s (200 k-points) on 4 vCPUs (AMD EPYC).", "r²SCAN single point with band energies, 3 runs (8 atoms, 48 k-points): from 10 s (bands at 22 k-points) to 23 s (bands at 106 k-points) on 4 vCPUs (AMD EPYC), summing to 46 s.", "r²SCAN+SOC single point with band energies (8 atoms, 48 k-points, with a search for the band edges over many further k-points): 14 s on 16 vCPUs (Intel Xeon).", "Together these used 8.3 vCPU-minutes."]}}